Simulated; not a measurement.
{"formula": "Na2MnH9", "space_group": "P-62m", "property": "spin–orbit splittings at the band edges", "method": {"name": "r²SCAN with spin–orbit coupling", "program": "dft", "known_error": "In our tests on 11 semiconductors with no atom heavier than tellurium, r²SCAN's split-off energies were typically 5% under the measured ones (in Carrier and Wei, arXiv:cond-mat/0403409), while its gaps are usually too narrow, and its spin splittings have had only one test against measurement (Sakano et al., arXiv:1205.3005)."}, "notes": ["The bands, and so the gap, were made self-consistent with spin–orbit coupling, with no atom moved.", "The remaining notes are on the crystal's structure and ground state.", "The gap in r²SCAN is typically 20 to 30% too narrow, by our tests."], "structure": {"cell": {"a": 8.295, "c": 4.863}, "sites": [["Na", "3f", 0.4018, 0, 0], ["Na", "3g", 0.735, 0, 0.5], ["Mn", "1a", 0, 0, 0], ["Mn", "2d", "1/3", "2/3", 0.5], ["H", "3f", 0.8175, 0, 0], ["H", "6i", 0.1332, 0, 0.219], ["H", "6k", 0.1409, 0.4973, 0.5], ["H", "12l", 0.2129, 0.6837, 0.2736]], "relaxed_in": "r²SCAN", "starting_structure": "a guess, made by putting other elements into a known structure and scaling its cell"}, "values": {"r²SCAN_gap_without_the_coupling_eV": 4.14, "r²SCAN_gap_with_the_coupling_eV": 4.14, "valence_top_at": "A", "conduction_bottom_at": "H", "valence_spin_splitting_meV": 0, "valence_spin_splitting_coefficient_α_eV_Å": "under 0.05", "conduction_spin_splitting_meV": 0}, "ground_state": {"method": "r²SCAN", "program": "dft", "energy_above_hull_meV_per_atom": 0, "magnetic_order": "none"}, "notes_on_the_results": {"notes": ["Without the coupling, neither edge is a threefold level that lies clear of the other bands, so no split-off energy is given.", "Spins at the valence edge: the band's two branches lie within 1 meV of each other. Near A they have no splitting that is linear in k, or one with a coefficient under 0.05 eV Å.", "Spins at the conduction edge: the band's two branches lie within 1 meV of each other. The edge is a valley away from the k-points at which time reversal makes them meet, so it has no linear coefficient."]}, "run_times": {"this_property": ["r²SCAN+SOC single point with band energies (36 atoms, 45 k-points, with a search for the band edges over many further k-points): 57 s on 16 vCPUs (Intel Xeon)."]}}